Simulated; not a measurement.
{"formula": "AgMoCl4", "space_group": "C2/c", "property": "one free layer's structure and bands, and the energy to peel it off the crystal", "method": {"name": "r²SCAN+U+rVV10 (U = 2.7 eV on Mo), with HSE06 for the gap that is marked so", "program": "dft", "known_error": "Layers with moments or a Hubbard U are all but untested against measurement, and in our tests of r²SCAN+rVV10 on others its exfoliation energies lay within the wide scatter of measurements for three crystals and 35% under the one measurement for a fourth, the gaps of 11 monolayers were on average a fifth narrower than tunnelling spectra give on a substrate (which itself narrows them), and the ionisation energies of three dichalcogenides were within 0.15 eV of the usual values on a substrate, so that with the narrow gaps their affinities came out 0.4 to 0.6 eV too large, while wide-gap BN's ionisation energy was 1.5 eV too small. Those tests were all without HSE06."}, "notes": ["The gap is called direct or indirect in the zone of the layer's magnetic cell.", "X lies along the layer's a, and Y along its b.", "Here k is in the reciprocal vectors of the layer's cell.", "The layer's gap and levels depend on the Hubbard U, and on the program: in our tests on three such layers, two programs' gaps differed by 0.03 to 0.5 eV.", "The layer's values leave out spin–orbit coupling.", "The free layer keeps the order of spins that it has within the crystal, and no other was tried.", "The shortest contact between the crystal's layers is Cl–Cl.", "The layer was relaxed with about 14 Å of vacuum between its images, keeping its symmetry, and wasn't tested for distortions or unstable vibrations. Its cell is converged to about 0.3% by its stress, with any steps made between relaxations in fixed cells.", "The space group and the ground state are the bulk crystal's, as are the sizes of the errors in the later notes, though their warnings about the method hold for the layer too.", "The remaining notes are on the crystal's structure and ground state.", "r²SCAN+U+rVV10 can choose the wrong magnetic order, or give one to a crystal that really has none."], "caution": "Some of these results are doubtful; see the notes after them.", "structure": {"free_layer": {"layer_group_in_its_standard_setting": "p2/b11", "cell": {"a": 6.332, "b": 15.796, "gamma": 90.0}, "columns": ["element", "x", "y", "height_Å", "moment_within_its_sphere_μB"], "atoms": [["Ag", 0.25, 0.4506, 0.0, 0.0], ["Ag", 0.25, 0.9506, 0.0, 0.0], ["Ag", 0.75, 0.0494, 0.0, 0.0], ["Ag", 0.75, 0.5494, 0.0, 0.0], ["Mo", 0.25, 0.1902, 0.0, -2.13], ["Mo", 0.25, 0.6902, 0.0, 2.13], ["Mo", 0.75, 0.3098, 0.0, -2.13], ["Mo", 0.75, 0.8098, 0.0, 2.13], ["Cl", 0.0952, 0.0823, -1.445, -0.01], ["Cl", 0.0952, 0.5823, -1.445, 0.01], ["Cl", 0.5952, 0.4177, -1.445, -0.01], ["Cl", 0.5952, 0.9177, -1.445, 0.01], ["Cl", 0.0747, 0.3028, -1.393, -0.01], ["Cl", 0.0747, 0.8028, -1.393, 0.01], ["Cl", 0.5747, 0.1972, -1.393, -0.01], ["Cl", 0.5747, 0.6972, -1.393, 0.01], ["Cl", 0.4253, 0.3028, 1.393, -0.01], ["Cl", 0.4253, 0.8028, 1.393, 0.01], ["Cl", 0.9253, 0.1972, 1.393, -0.01], ["Cl", 0.9253, 0.6972, 1.393, 0.01], ["Cl", 0.4048, 0.0823, 1.445, -0.01], ["Cl", 0.4048, 0.5823, 1.445, 0.01], ["Cl", 0.9048, 0.4177, 1.445, -0.01], ["Cl", 0.9048, 0.9177, 1.445, 0.01]], "relaxed_in": "r²SCAN+U+rVV10 (U = 2.7 eV on Mo)"}, "bulk_crystal": {"cell": {"a": 12.422, "b": 7.933, "c": 6.347, "beta": 111.24}, "sites": [["Ag", "4e", 0, 0.1014, 0.25], ["Mo", "4e", 0, 0.6194, 0.25], ["Cl", "8f", 0.1214, 0.1634, 0.9945], ["Cl", "8f", 0.1211, 0.3968, 0.5122]], "relaxed_in": "r²SCAN+U+rVV10 (U = 2.7 eV on Mo)", "starting_structure": "a calculated one from the Alexandria database"}}, "values": {"exfoliation_energy_meV_per_Å2": 12.1, "exfoliation_energy_meV_per_atom": 51, "exfoliation_energy_from_a_better_stacking_meV_per_Å2": 12.7, "layer_band_gap_eV": 3.12, "layer_gap_is_direct": null, "layer_least_direct_gap_eV": 3.19, "layer_least_direct_gap_at": "a point near k = (0.17, 0.5)", "layer_band_gap_hse06_eV": 3.28, "layer_ionisation_energy_eV": 6.81, "layer_electron_affinity_eV": 3.69, "layer_magnetic_order": "antiferromagnetic", "layer_thickness_between_outermost_nuclei_Å": 2.89, "layer_strain_when_freed_percent": {"least": -0.4, "greatest": -0.2}, "layer_spacing_in_the_crystal_Å": 5.79, "shortest_contact_between_layers_Å": 3.45}, "ground_state": {"method": "r²SCAN+U+rVV10", "program": "dft", "energy_above_hull_meV_per_atom": 24, "magnetic_order": "antiferromagnetic"}, "notes_on_the_results": {"notes": ["By an estimate from runs of rigid layers, the crystal would gain 0.5 meV/Å² by sliding its layers to another stacking.", "The layer's gap comes out indirect, with its valence top at Y and its conduction bottom at a point near k = (0.41, 0.44), but by under 0.1 eV, too little for the method to settle.", "In HSE06, by the DFT code, at the same positions and without spin–orbit coupling, the layer's gap is 3.28 eV. The crystal's gap in HSE06 is 3.07 eV.", "The cell given is the layer's magnetic one, with 2 times the area of its chemical cell.", "The remaining notes are on the crystal's structure and ground state.", "A U works against bonds between atoms of Mo or W, and favours moments in their place. In this crystal, atoms of Mo or W have moments, and their polyhedra share edges or faces. Not all such neighbours really bond. But if these do, their moments, their couplings and the gap may be false, and a form with shorter bonds may be more stable.", "The gap in r²SCAN+U+rVV10 may be too narrow, but a U on Mo or W can also open a gap in a crystal that is really a metal."]}, "run_times": {"this_property": ["r²SCAN+U+rVV10 single point, 11 runs (24 atoms, spin-polarised): from 9 s (40 k-points) to 45 s (8 k-points, cell with vacuum) on 16 vCPUs, summing to 4.0 min.", "r²SCAN+U+rVV10 relaxation in a fixed cell, 4 runs (24 atoms, 8 k-points, spin-polarised, cell with vacuum): from 41 s (5 steps) to 67 s (4 steps) on 16 vCPUs (Intel Xeon), summing to 3.4 min.", "r²SCAN+U+rVV10 single point with band energies, 3 runs (24 atoms, 8 k-points, spin-polarised, cell with vacuum): from 64 s (bands at 16 k-points) to 4.5 min (bands at 60 k-points) on 16 vCPUs, summing to 6.7 min.", "HSE06 single point with band energies, 2 runs (24 atoms, spin-polarised): 35 s (18 k-points, bands at 5 k-points) and 41 s (4 k-points, bands at 3 k-points, cell with vacuum) on 32 vCPUs (AMD EPYC).", "PBEsol+U single point, 2 runs (24 atoms, spin-polarised): 15 s (6 k-points) and 24 s (3 k-points, cell with vacuum) on 4 vCPUs (Intel Xeon).", "HSE06 single point, 2 runs (24 atoms, spin-polarised): 21 s (4 k-points, cell with vacuum) and 22 s (18 k-points) on 32 vCPUs (AMD EPYC).", "Together these used 4.9 vCPU-hours."]}}